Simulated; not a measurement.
{"series": "Core levels of the products of the adsorption of chlorinating gases on bare AlN(10-10)", "what_changes": "the gas", "about": "These values are gathered from the members' own records, and the series may have further members that aren't given here. A pair of members is compared in the methods that have both. The methods disagree on it if two put it in opposite orders, each by more than any stated margin, and it's otherwise too close to tell if one is within that margin. Signs are counted likewise. A percentage is null where the mean size is within the margin. Agreement between methods doesn't show that they're right.", "quantities": [{"quantity": "Cl 2p3/2 binding energy from the clean face's vacuum level, in eV", "methods_and_checks": ["Plane-wave PAW DFT in VASP 6.6.1, as the difference of total energies with and without a core hole, corrected on a surface for the hole's periodic images. Each functional takes the same structure, which r²SCAN+rVV10 in our DFT code relaxed, mostly from a learned potential's proposal. Each element's binding energies are tied to one measured line, so the functionals' agreement on their size shows little, and it's their changes between members that test them. The runs have a frozen core, and on our test molecules r²SCAN's 2p shifts of Al, Si, P and S were on average 6 to 7% larger than all-electron PySCF's, by up to 0.6 eV, and some metals' were off by as large a share or more. A small shift whose initial- and final-state parts nearly cancel can be off by a larger one. A member with unlike atoms of an element gives the sort that its note names. Unless the quantity names an element, that atom can be of another element from one member to the next, as the one that binds comes first. Outside metals each face has its own zero, its vacuum level, so a change of binding energy between faces includes that of their potentials, and spectra wouldn't show it as it stands. Members can differ in their site and coverage, and their own records have the known errors."], "members": [{"member": "HCl", "note": "2p3/2 of Cl, bonded to Al of the surface; its sort is unchecked against measurements", "r²SCAN": 203.37, "HSE06": 203.32, "PBEsol": 203.43}, {"member": "Cl2", "note": "2p3/2 of Cl, bonded to N of the surface; its own record has a doubt; its sort is unchecked against measurements. Its energy was slow to settle, probably as electrons drifted into a level that the hole pulls down, so every functional's value may include some or all of that transfer.", "r²SCAN": 205.54, "HSE06": 205.61, "PBEsol": 205.53}, {"member": "BCl3", "note": "2p3/2 of Cl, bonded to Al of the surface; its sort is unchecked against measurements", "r²SCAN": 202.96, "HSE06": 202.88, "PBEsol": 203.02}], "agreement": {"margin": 0.1, "all methods": {"on_each_member's_sign": {"agree": 3, "disagree": 0}, "on_each_pair's_order": {"agree": 3, "disagree": 0}}, "HSE06 against r²SCAN": {"on_each_member's_sign": {"agree": 3, "disagree": 0}, "on_each_pair's_order": {"agree": 3, "disagree": 0}, "mean_difference": -0.02, "mean_absolute_difference_as_percent_of_the_mean_size": 0.0, "mean_absolute_difference_in_changes_between_members_as_percent_of_their_mean_size": 5.8}, "PBEsol against r²SCAN": {"on_each_member's_sign": {"agree": 3, "disagree": 0}, "on_each_pair's_order": {"agree": 3, "disagree": 0}, "mean_difference": 0.0367, "mean_absolute_difference_as_percent_of_the_mean_size": 0.0, "mean_absolute_difference_in_changes_between_members_as_percent_of_their_mean_size": 2.7}}}, {"quantity": "shift of the named atom's line from the free molecule's, in eV", "methods_and_checks": ["Plane-wave PAW DFT in VASP 6.6.1, as the difference of total energies with and without a core hole, corrected on a surface for the hole's periodic images. Each functional takes the same structure, which r²SCAN+rVV10 in our DFT code relaxed, mostly from a learned potential's proposal. Each element's binding energies are tied to one measured line, so the functionals' agreement on their size shows little, and it's their changes between members that test them. The runs have a frozen core, and on our test molecules r²SCAN's 2p shifts of Al, Si, P and S were on average 6 to 7% larger than all-electron PySCF's, by up to 0.6 eV, and some metals' were off by as large a share or more. A small shift whose initial- and final-state parts nearly cancel can be off by a larger one. A member with unlike atoms of an element gives the sort that its note names. Unless the quantity names an element, that atom can be of another element from one member to the next, as the one that binds comes first. Outside metals each face has its own zero, its vacuum level, so a change of binding energy between faces includes that of their potentials, and spectra wouldn't show it as it stands. Members can differ in their site and coverage, and their own records have the known errors."], "members": [{"member": "HCl", "note": "2p3/2 of Cl, bonded to Al of the surface; counted from free HCl's Cl bonded to H; its sort is unchecked against measurements", "r²SCAN": -4.02, "HSE06": -4.07, "PBEsol": -3.96}, {"member": "Cl2", "note": "2p3/2 of Cl, bonded to N of the surface; counted from free Cl2's Cl bonded to Cl; its own record has a doubt; its sort is unchecked against measurements. Its energy was slow to settle, probably as electrons drifted into a level that the hole pulls down, so every functional's value may include some or all of that transfer.", "r²SCAN": -2.38, "HSE06": -2.28, "PBEsol": -2.38}, {"member": "BCl3", "note": "1s of B in BCl2, bonded to 2 Cl, and to N of the surface; counted from free BCl3's B bonded to 3 Cl; its own record has a doubt; its sort is unchecked against measurements. Its energy was slow to settle, probably as electrons drifted into a level that the hole pulls down, so every functional's value may include some or all of that transfer. Its values, but for PBEsol's, are from a second start, which stops sooner, with less transfer of electrons, and where a transfer is real the first may be the better.", "HSE06": -1.89, "PBEsol": -1.99}]}, {"quantity": "shift from the substrate's own line, of a surface atom that the species has changed, in eV", "methods_and_checks": ["Plane-wave PAW DFT in VASP 6.6.1, as the difference of total energies with and without a core hole, corrected on a surface for the hole's periodic images. Each functional takes the same structure, which r²SCAN+rVV10 in our DFT code relaxed, mostly from a learned potential's proposal. Each element's binding energies are tied to one measured line, so the functionals' agreement on their size shows little, and it's their changes between members that test them. The runs have a frozen core, and on our test molecules r²SCAN's 2p shifts of Al, Si, P and S were on average 6 to 7% larger than all-electron PySCF's, by up to 0.6 eV, and some metals' were off by as large a share or more. A small shift whose initial- and final-state parts nearly cancel can be off by a larger one. A member with unlike atoms of an element gives the sort that its note names. Unless the quantity names an element, that atom can be of another element from one member to the next, as the one that binds comes first. Outside metals each face has its own zero, its vacuum level, so a change of binding energy between faces includes that of their potentials, and spectra wouldn't show it as it stands. Members can differ in their site and coverage, and their own records have the known errors."], "members": [{"member": "HCl", "note": "2p3/2 of surface Al bonded to 3 N, and to Cl of the species; its sort is unchecked against measurements", "r²SCAN": 0.8, "HSE06": 0.83, "PBEsol": 0.75}, {"member": "Cl2", "note": "2p3/2 of surface Al bonded to 3 N, and to Cl of the species; its sort is unchecked against measurements", "r²SCAN": 1.09, "HSE06": 1.12, "PBEsol": 1.01}, {"member": "BCl3", "note": "2p3/2 of surface Al bonded to 3 N, and to Cl of the species; the mean of 1 at 0.17 and 1 at 1.79 in r²SCAN; its sort is unchecked against measurements", "r²SCAN": 0.98, "HSE06": 1.02, "PBEsol": 0.91}], "agreement": {"margin": 0.1, "all methods": {"on_each_member's_sign": {"agree": 3, "disagree": 0}, "on_each_pair's_order": {"agree": 2, "disagree": 0, "too_close_to_tell": 1}}, "HSE06 against r²SCAN": {"on_each_member's_sign": {"agree": 3, "disagree": 0}, "on_each_pair's_order": {"agree": 2, "disagree": 0, "too_close_to_tell": 1}, "mean_difference": 0.0333, "mean_absolute_difference_as_percent_of_the_mean_size": 3.5, "mean_absolute_difference_in_changes_between_members_as_percent_of_their_mean_size": 3.4}, "PBEsol against r²SCAN": {"on_each_member's_sign": {"agree": 3, "disagree": 0}, "on_each_pair's_order": {"agree": 2, "disagree": 0, "too_close_to_tell": 1}, "mean_difference": -0.0667, "mean_absolute_difference_as_percent_of_the_mean_size": 7.0, "mean_absolute_difference_in_changes_between_members_as_percent_of_their_mean_size": 10.3}}}]}